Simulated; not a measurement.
{"property": "capture of carriers at a defect's level", "host": "zircon, ZrSiO₄", "formula": "ZrSiO4", "space_group": "I4_1/amd", "defect": "N on a site of O", "symbol": "N_O", "level": "(+3/+2)", "method": "Every value is calculated by DFT, and not measured, in our plane-wave PAW DFT code. Each is under its method's name: the screened hybrid HSE06; DD-r²SCAN, which is r²SCAN with a share of 1/ε∞ = 0.257 of unscreened exact exchange; the middle-range hybrid HISS; or plain r²SCAN, whose gap is too narrow. The cell has 180 sites, on r²SCAN's lattice, with one mean-value k-point and smooth cutoffs centred on 510 eV (HSE06 and HISS) and 540 eV (DD-r²SCAN and r²SCAN). Each charge's start came from a search of many sites, shapes and spins in r²SCAN and HSE06, on an earlier build. HSE06 relaxed those starts. To find two states that a downhill path joins, one charge's structure is then given the other charge and relaxed. Each method relaxed both states at those spins, and followed each along the line through the minima, with closed shells kept unpolarised. Lower electronic states were searched for at both minima's structures, and not at the other points. The points take a looser SCF tolerance than the default, which moved a test's energy by under 0.2 meV. Where the carrier leaves its orbital on the defect, the difference of the two curves is extended as a straight line. Levels have Kumagai and Oba's correction (Phys. Rev. B 89, 195205), and count from that method's own band edges. The ions beyond the cell are added, as a second vibration that a point charge displaces, to the relaxation energies, Huang–Rhys factors, light, barriers and cross-sections. Cross-sections follow Alkauskas, Yan and Van de Walle (Phys. Rev. B 90, 075202), on each method's anharmonic curves. All take HSE06's electron–phonon coupling with the bands within 26 meV of the edge, uncorrected for the cell's charge, and a point charge's Sommerfeld factor at HSE06's harmonic mean mass. That analysis is by our own code. There is no spin–orbit coupling, dispersion term, vibrational entropy or narrowing of the gap by vibrations.", "lab_check": {"result": "This kind missed most of the marks that were set before it was compared with measurements. Only its levels passed. The figures are HSE06's, mostly for Si, Ge and GaN, and no gate oxide or silicon nitride was checked.", "levels": "Passed in HSE06 and DD-r²SCAN, and missed in the other two. 55 of 57 were found, and missed by 0.13 eV on average (10% of the gap), and by up to 0.67. DD-r²SCAN's missed by 0.13, HISS's by 0.18 and r²SCAN's by 0.28. Differences within a host missed by 0.14 eV, which is 90% of their mean size, though those over 0.2 eV had the right sign in 93% of pairs. The only three in oxides (Ga₂O₃ and ZnO) were all about 0.4 eV too shallow (34 to 71% of their depth). HSE06's gaps of GaN and AlN are 8% too narrow, and the other hybrids' 5 to 16% too wide. Oxides' gaps may be further off.", "relaxation_energies": "Missed. 20 were too large by 0.17 eV on average (53% of the measured mean), as an offset and not a factor, and the other hybrids' were larger still. In GaN about 0.07 eV of that comes from how the measured ones are defined. Changes within a host were good to 28%, and those over 0.1 eV had the right sign in 96% of pairs. Ten phonon energies were 37% too low, largely as they leave out the ions beyond the cell.", "light": "Missed. All 16 energies were too low, by 0.45 eV on average (17%; DD-r²SCAN's missed by 12% and HISS's by 11%) and by up to 1.3 in ZnO, though changes over 0.2 eV within a host all had the right sign. Ten widths in GaN were within 11% on average, but their order was unreliable.", "cross_sections": "Missed badly. 30 of 44 got a value. The 16 that release under three times their relaxation energy were off by a median factor of 10, and by up to 10⁵. The other 14 were off by a median factor of about 6,000, and by up to 10¹⁰ or more, nearly all too low, as were all 7 at attractive centres.", "barriers": "Missed. The cross-sections' own had a value for only 11, which missed by 0.02 eV on average, or as much as their size. Of the 16 classical barriers on the curves, 8 were under 0.1 eV, and the rest were 0.12 to 2.3 eV. So a high barrier or a small cross-section here doesn't show that the real capture is slow."}, "known_error": "A random sample, of 69 levels of 25 defects, was repeated in HSE06 in a cell about twice as large, at one k-point. In gaps over 2 eV the levels moved by 0.3% of the gap on average, the relaxation energies by 1.5% of their mean and the barriers by 5% of theirs. In narrower gaps those were 1.3%, 7% and 27%, the last mostly in a few cases. Cross-sections typically moved under twofold, but at worst by over 10⁵ (in Ge). By the later, fuller set of those repeats, about one in nine distances between the minima, and one in seven Huang–Rhys factors, moved by 10% or more. Searching 26 crossings in all coordinates changed their barriers by about 20% of their mean, and lowered 5 by over 0.1 eV. In a small cell, VASP's HSE06 repeated 172 sums of the two relaxation energies to 0.3% of their mean in the wider gaps, and to 0.5% in the narrower. In one more it ended in another electronic state, and was 55% higher. A barrier that rests on an extended curve is rough. Searching 61 defects again, with three times the random moves, found a lower state at 7 of their 183 stable charges (4%).", "definitions": "Q is the mass-weighted distance along the straight line from the higher charge's minimum (x = 0) to the lower's (x = 1). A charge's relaxation energy is its energy at the other's structure above its own minimum. Its phonon energy is from the cell's curvature along Q about that minimum, and its Huang–Rhys factor counts the phonons in its relaxation. A barrier on the curves is the least classical energy at which the two states meet, with the carrier at its band's edge. Tunnelling or a crossing off the line can make a real activation energy far lower, and a repulsive centre's field adds to it. Marcus's is (released − λ)²/4λ, for the mean relaxation energy λ, where the two are within twofold. A capture is inverted if it releases more than the final charge's relaxation energy. Light's energies are vertical ones, between the level and that band's edge. They're given where they lie in the gap and both charges keep the carrier on the defect, and don't show that it glows. A width is at half height, for a Gaussian. It takes one vibration along the line for all those in the cell, and so is narrower than they would give wherever soft and stiff ones both take part. A cross-section is for direct capture by many phonons alone, into one final structure, and is the coefficient over √(3kT/m), with the density-of-states mass. It leaves out capture through excited or hydrogen-like states, other vibrations, Auger capture and light, so a real one can be far larger. The carrier is taken to be in its band, though many oxides trap holes by themselves. A host's atom between the sites, with an empty site beside it, has sometimes just swung aside by about 1 Å, with its bonds whole. A small v is a vacancy.", "notes_with_values_in_HSE06_unless_they_name_another_method": ["Some of these results are doubtful; see the notes after them."], "band_gap_eV": {"HSE06": 6.46, "DD-r²SCAN": 7.68, "HISS": 7.42, "r²SCAN": 5.24}, "level_above_valence_band_eV": {"HSE06": 1.69, "DD-r²SCAN": 2.42, "HISS": 2.3, "r²SCAN": 0.89}, "distance_between_the_minima_u½Å": {"HSE06": 3.36, "DD-r²SCAN": 3.75, "HISS": 3.62, "r²SCAN": 3.28}, "longest_move_of_an_atom_Å": {"HSE06": 0.52, "DD-r²SCAN": 0.6, "HISS": 0.57, "r²SCAN": 0.53}, "part_of_each_relaxation_energy_from_ions_beyond_the_cell_eV": 0.29, "states": [{"charge": 3, "net_spin_μB": 2, "structure_in_HSE06": "Of the host's other atoms, these have drawn together: Si–O from 3.31 to 1.67 Å. Of the host's other atoms, these have drawn apart: O–Zr from 2.27 to 3.36 Å.", "relaxation_energy_eV": {"HSE06": 1.58, "DD-r²SCAN": 1.72, "HISS": 1.76, "r²SCAN": 1.39}, "phonon_energy_meV": {"HSE06": 27, "DD-r²SCAN": 25, "HISS": 27, "r²SCAN": 27}, "Huang_Rhys_factor": {"HSE06": 50.0, "DD-r²SCAN": 59.0, "HISS": 58.0, "r²SCAN": 43.0}}, {"charge": 2, "net_spin_μB": 1, "structure_in_HSE06": "One O lies between the sites, with 2 Si at 1.70 to 1.71 Å and 1 Zr at 2.33 Å. One O lies between the sites, with 1 N at 1.38 Å and 1 Si at 1.67 Å. One N lies 0.32 Å from a 3-fold site of O, with 1 O at 1.38 Å and 2 Zr at 2.26 to 2.35 Å. A 3-fold site of O is empty, 1.10 Å from the O, 3.77 Å from the O and 4.88 Å from the N. A 3-fold site of O is empty, 1.91 Å from the O, 1.20 Å from the O and 2.57 Å from the N. The two empty sites are 2.85 Å apart.", "relaxation_energy_eV": {"HSE06": 1.89, "DD-r²SCAN": 2.04, "HISS": 2.07, "r²SCAN": 1.75}, "phonon_energy_meV": {"HSE06": 41, "DD-r²SCAN": 40, "HISS": 41, "r²SCAN": 40}, "Huang_Rhys_factor": {"HSE06": 42.0, "DD-r²SCAN": 47.0, "HISS": 46.0, "r²SCAN": 39.0}}], "electron_capture": {"reaction": "N_O(+3) + e⁻ → N_O(+2)", "centre": "attractive", "energy_released_eV": {"HSE06": 4.77, "DD-r²SCAN": 5.26, "HISS": 5.11, "r²SCAN": 4.34}, "barrier_rests_on_an_extended_curve_in": "HSE06, DD-r²SCAN, HISS and r²SCAN", "barrier_on_the_curves_eV": {"DD-r²SCAN": "1.2 to 2.0, by where the extension begins", "r²SCAN": "0.9 to 1.3, by where the extension begins"}, "Marcus's_barrier_eV": {"HSE06": 1.32, "DD-r²SCAN": 1.52, "HISS": 1.34, "r²SCAN": 1.23}, "emitted_light_eV": {"HSE06": 2.88, "DD-r²SCAN": 3.22, "HISS": 3.04, "r²SCAN": 2.59}, "its_width_at_0_K_eV": {"HSE06": 0.63, "DD-r²SCAN": 0.62, "HISS": 0.64, "r²SCAN": 0.61}, "absorbed_light_that_frees_the_carrier_eV": {"HSE06": 6.35, "DD-r²SCAN": 6.98, "HISS": 6.87}, "doubts_on_the_cross_section": "An attractive centre often captures much faster through its hydrogen-like states.", "direct_multiphonon_cross_section_at_300_K_cm²": {"HSE06": "under 1e-24", "HISS": "under 1e-24"}, "in_HSE06": {"coupling_eV_per_u½Å": 0.025, "coupling_taken_at": "N_O(+2)", "Sommerfeld_factor_at_300_K": 69.0}}, "hole_capture": {"reaction": "N_O(+2) + h⁺ → N_O(+3)", "centre": "repulsive", "energy_released_eV": {"HSE06": 1.69, "DD-r²SCAN": 2.42, "HISS": 2.3, "r²SCAN": 0.89}, "barrier_on_the_curves_eV": {"HSE06": 0.0, "HISS": 0.06, "r²SCAN": 0.06}, "Marcus's_barrier_eV": {"HSE06": 0.0, "DD-r²SCAN": 0.04, "HISS": 0.02, "r²SCAN": 0.07}, "emitted_light_eV": {"HSE06": 0.1, "DD-r²SCAN": 0.7, "HISS": 0.54}, "absorbed_light_that_frees_the_carrier_eV": {"HSE06": 3.58, "DD-r²SCAN": 4.46, "HISS": 4.37, "r²SCAN": 2.64}, "doubts_on_the_cross_section": "A point charge overstates the repulsion of so heavy or weakly screened a carrier.", "direct_multiphonon_cross_section_at_300_K_cm²": {"HSE06": 5.8e-21, "DD-r²SCAN": 6.5e-22, "HISS": 1.7e-21, "r²SCAN": 7.6e-22}, "its_range_among_the_hybrids_in_decades": 1.0, "in_HSE06": {"coupling_eV_per_u½Å": 0.018, "coupling_taken_at": "N_O(+3)", "Sommerfeld_factor_at_300_K": 3.7e-07, "coefficient_at_300_K_cm³_per_s": 3.5e-14, "cross_section_cm²": {"150 K": 7.4e-23, "450 K": 4.2e-20}, "its_activation_energy_near_300_K_eV": 0.14}}, "agreement_between_methods": {"the_level_lies": {"in the gap's lower half": "HSE06, DD-r²SCAN, HISS and r²SCAN"}, "the_lower_barrier_on_the_curves_is": {"the hole's": "HSE06 and HISS"}, "the_electron's_capture_is": {"inverted": "HSE06, DD-r²SCAN, HISS and r²SCAN"}, "the_hole's_capture_is": {"inverted": "HSE06, DD-r²SCAN and HISS", "not inverted": "r²SCAN"}, "range_of_λ_among_the_hybrids_as_percent_of_its_mean": 10}, "atoms_in_HSE06": {"orbital_that_takes_the_carrier": "By Löwdin's projections at x = 0.4 and one k-point, which can make like atoms differ, it has 62% on N1 (mostly p), 12% on O1 (mostly p) and 7% on Zr2 (mostly d), and 0% on the half of the atoms that is furthest from the defect.", "bonds_and_near_distances_that_change_most_Å_from_+3_to_+2": ["Zr2–N1 2.875 → 2.351", "Zr1–N1 2.532 → 2.258", "O1–Zr3 2.735 → 3.001", "Zr4–O1 2.995 → 3.206", "Zr5–O6 2.394 → 2.521", "Si1–O1 1.773 → 1.674"], "columns": "atom | place at x = 0, in Å from the defect's middle | move to x = 1, in Å | moments at x = 0 and 1, in μB | Bader charges likewise", "nearest_atoms": ["N1 | 0.00 0.00 0.00 | -0.29 -0.02 -0.43 | 1.32 0.68 | 0.02 -0.47", "O1 | 0.38 0.75 0.97 | -0.12 -0.20 -0.27 | 0.36 0.16 | -0.91 -1.02", "Si1 | -0.87 2.01 1.00 | 0.06 -0.18 -0.10 | 0.05 0.02 | 3.28 3.29", "Zr1 | -0.60 -2.29 -0.89 | 0.01 0.08 -0.01 | 0.03 0.02 | 2.80 2.77", "O2 | 0.62 -2.23 1.03 | 0.01 0.01 0.00 | 0.05 0.00 | -1.51 -1.52", "O3 | -0.74 2.49 -0.50 | -0.04 0.05 -0.02 | 0.02 0.00 | -1.55 -1.54", "O4 | 1.43 1.18 -1.96 | 0.04 0.02 -0.01 | 0.02 0.02 | -1.52 -1.52", "O5 | 2.76 -0.04 0.16 | 0.03 0.00 0.01 | 0.01 0.00 | -1.52 -1.52", "Zr2 | -0.62 1.26 -2.51 | 0.00 -0.04 0.11 | 0.03 0.02 | 2.82 2.80", "Zr3 | 2.85 1.16 2.04 | 0.01 0.00 0.01 | 0.01 0.00 | 2.79 2.79", "Zr4 | -0.74 0.99 3.73 | -0.01 0.01 -0.03 | 0.01 0.00 | 2.79 2.78", "O6 | -0.60 5.47 3.23 | 0.01 -0.12 0.00 | 0.00 0.00 | -1.56 -1.56", "Zr5 | -0.61 7.84 3.58 | 0.00 0.01 -0.01 | 0.00 0.00 | 2.82 2.81"]}, "curves_in_HSE06": {"columns": "x | Q in u½Å | the cell's energy in eV above its own minimum, of N_O(+3) | of N_O(+2). Brackets mark a point that the curve leaves out, as one charge's electrons are changing their state there or before it, and a dash one that wasn't obtained.", "points": ["-1.82 | -6.11 | 2.636 | –", "-1.32 | -4.45 | 1.404 | –", "-0.82 | -2.76 | 0.566 | (3.703)", "-0.36 | -1.20 | 0.118 | 2.533", "0.00 | 0.00 | 0.000 | 1.597", "0.20 | 0.67 | 0.043 | 1.103", "0.40 | 1.34 | 0.180 | 0.667", "0.60 | 2.02 | 0.426 | 0.317", "0.80 | 2.69 | 0.793 | 0.085", "1.00 | 3.36 | 1.291 | 0.000", "1.26 | 4.24 | 2.140 | 0.166", "1.72 | 5.78 | – | 1.421", "1.95 | 6.55 | – | 2.619"]}, "host_crystal": {"primitive_cell_Å": ["3.3114 3.3114 2.9940", "-3.3114 -3.3114 2.9940", "3.3114 -3.3114 -2.9940"], "supercell_matrix": [[-3, -2, -2], [2, 0, -1], [0, -1, 2]], "nearest_image_Å": 13.8, "means_over_directions_in_r²SCAN": {"optical_permittivity": 3.89, "static_permittivity": 12.4, "mean_longitudinal_optical_phonon_meV": 97}, "masses_of_one_band_and_valley_in_HSE06": {"electron": {"density_of_states": 4.3, "harmonic_mean": 3.1}, "hole": {"density_of_states": 3.8, "harmonic_mean": 2.2}}}, "notes_on_the_results": {"notes_with_values_in_HSE06_unless_they_name_another_method": ["N_O(+3) is never the lowest charge (a negative U), by at least 1.39 eV: +4 and 0 are equal at 1.60 eV from the valence band's edge.", "The search for starts, in HSE06 or r²SCAN, met a state well under its own lowest N_O(+3), at this charge or another, in which the host had rearranged further or another defect had formed. That state wasn't taken as a start.", "This N_O(+2) lies 0.93 eV above the lowest that was found at that charge, and so is metastable. The level between the two charges' lowest states is at 0.76 eV from the valence band's edge.", "N_O(+2) is never the lowest charge (a negative U), by at least 0.55 eV: +4 and 0 are equal at 1.60 eV from the valence band's edge.", "The search for starts, in HSE06 or r²SCAN, met a state well under its own lowest N_O(+2), at this charge or another, in which the host had rearranged further or another defect had formed. That state wasn't taken as a start.", "In DD-r²SCAN an atom moves by over 0.6 Å, so one straight vibration describes the change only roughly."]}, "run_times": ["HSE06 relaxation and search for lower electronic states in our DFT code, 4 runs (180 atoms): 31 to 75 s each on one H100.", "HSE06 in our DFT code: both charges' relaxations, the points of both curves, and the searches for lower electronic states (180 atoms): 250 s on one H100.", "HSE06 relaxation of the perfect supercell, and band edges in the primitive cell, in our DFT code (180 atoms): 14 s on one H100.", "HSE06 electron–phonon couplings with the band edges in our DFT code (180 atoms): 259 s on one H100.", "DD-r²SCAN in our DFT code: both charges' relaxations, the points of both curves, and the searches for lower electronic states (180 atoms): 365 s on one H100.", "DD-r²SCAN relaxation of the perfect supercell, and band edges in the primitive cell, in our DFT code (180 atoms): 16 s on one H100.", "HISS in our DFT code: both charges' relaxations, the points of both curves, and the searches for lower electronic states (180 atoms): 346 s on one H100.", "HISS relaxation of the perfect supercell, and band edges in the primitive cell, in our DFT code (180 atoms): 27 s on one H100.", "r²SCAN in our DFT code: both charges' relaxations, the points of both curves, and the searches for lower electronic states (180 atoms): 1,249 s on 32 vCPUs (AMD EPYC 9755).", "r²SCAN relaxation of the perfect supercell, and band edges in the primitive cell, in our DFT code (180 atoms): 18 s on 32 vCPUs (AMD EPYC)."]}